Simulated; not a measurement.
{"formula": "Hf9InSn2", "space_group": "P4/mmm", "property": "Mössbauer parameters", "of": {"nucleus": "119Sn"}, "method": {"name": "r²SCAN", "program": "dft", "known_error": "In our tests its isomer shifts missed 27 measured ones by 0.12 mm/s on average, and its splittings were typically a quarter off, and too large for tin(II)."}, "notes": ["The parameters are for atoms at rest. Velocities are for the γ ray of 23.87 keV. The splitting has the sign of eQVzz, for the excited level's tabulated quadrupole moment Q of −132 mb (Stone, IAEA, INDC(NDS)-0833, 2021).", "The isomer shift is against CaSnO₃ or SnO₂, from the density at the nucleus by a straight line that is fitted to the measured shifts of 27 sites. How well it ranks similar crystals hasn't been tested.", "Spin–orbit coupling is left out, which can move the gradients at and beside Hf, In and Sn. In our tests it moved some heavy elements' by next to nothing, and Bi's in Bi₂Se₃ by over half."], "values": {"sites": {"Sn": {"isomer_shift_mm_per_s": 1.38, "quadrupole_splitting_mm_per_s": 0.03, "Vzz_1e21_V_per_m2": -0.42, "asymmetry": 0, "Vzz_axis": "along c"}}}, "structure": {"cell": {"a": 4.412, "c": 13.267}, "sites": [["Hf", "1a", 0, 0, 0], ["Hf", "2e", 0, 0.5, 0.5], ["Hf", "2g", 0, 0, 0.3325], ["Hf", "4i", 0, 0.5, 0.1667], ["In", "1c", 0.5, 0.5, 0], ["Sn", "2h", 0.5, 0.5, 0.3345]], "relaxed_in": "r²SCAN", "starting_structure": "a calculated one from the Alexandria database"}, "ground_state": {"method": "r²SCAN", "program": "dft", "energy_above_hull_meV_per_atom": 17, "magnetic_order": "none"}, "notes_on_the_results": {"notes": ["By Löwdin's projections, Sn's valence shell holds 1.22 s and 3.14 p electrons, of which the p orbital along the axis of Vzz holds 1.05 electrons, and the two across it 1.05 each on average. These counts move charge from anions to cations, so they compare only between sites with like neighbours, and to about 0.03 electron. In our tests an imbalance of under 0.2 electron followed the gradient poorly. In a few test crystals an s electron was worth about +3.6 mm/s of shift, and a p electron −0.4."]}, "run_times": {"this_property": ["r²SCAN single point with electric field gradients (12 atoms, 726 k-points): 12 s on 16 vCPUs (AMD EPYC).", "r²SCAN single point with electric field gradients (12 atoms, 384 k-points): 25 s on 4 vCPUs (AMD EPYC).", "r²SCAN single point (12 atoms, 384 k-points): 37 s on 4 vCPUs (AMD EPYC).", "Together these used 7.3 vCPU-minutes."]}}